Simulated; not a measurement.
{"reaction": "Ba(acnac)2 → Ba(acnac) + acnac", "what": "Loss of acnac from bis(4-methylamino-3-penten-2-onato)barium as a radical, in the gas", "ligands": {"acnac": "4-methylamino-3-penten-2-onato"}, "about": "Each species is calculated as one uncharged molecule in vacuum, in its lowest form found, whatever its form in a real solid, liquid or vapour. Molecules are chosen to fill series, and some have never been made.", "series": ["Loss of acnac from M(acnac)2 as a radical, in the gas", "Loss of X from BaX2 as a radical, in the gas"], "method": {"program": "The DFT code, in Gaussian basis sets, with all electrons and scalar relativity (X2C).", "structures": "Shapes, conformers and spins were searched with the learned potential OrbMol-v2. The lowest few of each spin were then relaxed in PBE0-D3(BJ), which also gave the harmonic vibrations. That used x2c-TZVPPall on C and H, and the energies' basis on other atoms.", "energies": "Single points on those structures, each with a search for lower electronic states, in x2c-TZVPPall (quadruple zeta from K on) with added diffuse functions, and with no counterpoise correction. Open shells are unrestricted, and so is a singlet where that lowers it. Each species has the spin that is lowest in ωB97M-V, which is the main method. ωB97M(2) is a double hybrid.", "CCSD(T)": "On restricted Hartree–Fock orbitals, in x2c-TZVPPall, plus MP2's change on going to x2c-QZVPPall with added diffuse functions. Hf to Hg instead have cc-pwCVTZ-PP and cc-pwCVQZ-PP, with core potentials. The valence is correlated, with any shells just under it, and the rest is frozen. It isn't extrapolated to a complete basis.", "thermal_terms": "An ideal gas at 1 bar, of rigid rotors with PBE0-D3(BJ)'s unscaled harmonic vibrations. The entropy of modes under about 100 cm⁻¹ is damped by Grimme's formula. Only one conformer counts, so entropies and free energies of floppy molecules are rough. All the methods share these terms, and the spin–orbit shift.", "charges_and_bond_orders": "Intrinsic charges and spin populations come from the DFT code's own form of intrinsic atomic orbitals, and bond orders are Wiberg–Mayer indices in similar orbitals.", "spin_orbit_coupling": "Its shift is that of self-consistent two-component PBE0, in a triple-zeta basis with spin–orbit core potentials on heavy atoms. A light degenerate radical has its first-order lowering instead, and a free F, Cl or Br atom has its hydride's shift plus that lowering (an atom's from the DFT code's built-in PBE atom)."}, "check_against_measurements": "This reaction counts as unchecked, as the check had too few cases like it. On 36 measured main-group bond enthalpies (nearly all to H, halogens or alkyls, and none of them to Ga or In), ωB97M-V is off by a mean of 10 kJ/mol (3.1%), and passes the marks that were set beforehand.", "check_of_the_search": "Of 139 random reactions that were searched again, with 2.5 times the effort and other random starts, 0 of 263 species and 2 of 32 saddles came out over 4 kJ/mol lower. The largest fall in a barrier was 41 kJ/mol (13%). The reaction enthalpies moved by a mean of 0.1 kJ/mol (0.04%). That leaves out 1 whose repeat hadn't ended.", "products_less_reactants": {"enthalpy_at_298_K_kJ_per_mol": {"ωB97M-V": 430.2, "PBE0-D3(BJ)": 407.7, "r²SCAN-D4": 406.7, "ωB97M(2)": 420.0, "CCSD(T)": 419.1}, "agreement": "The 5 values agree on its sign. They span 23 kJ/mol, or 5% of ωB97M-V's.", "its_parts_kJ_per_mol": {"ωB97M-V electronic energy": 438.3, "spin–orbit shift": 0.1, "PBE0-D3(BJ) zero-point energy": -7.2, "heating to 298 K": -1.1}, "PBE0-D3(BJ)_entropy_at_298_K_J_per_mol_K": 200, "ωB97M-V_Gibbs_energy_at_1_bar_kJ_per_mol": {"298 K": 371, "500 K": 328, "700 K": 286}, "D3(BJ)_dispersion's_part_of_PBE0's_value_kJ_per_mol": 20.7}, "the_broken_bond_in_PBE0-D3(BJ)": {"ligand": "acnac", "binds": "by 2 of its 2 possible donor atoms", "distances_Å": {"Ba–N": 2.632, "Ba–O": 2.501}, "sum_of_those_bonds'_orders": 0.3, "ligand's_intrinsic_charge_e": -0.93, "ligand's_Bader_charge_e": -0.82, "electronic_energy_to_part_the_unrelaxed_fragments_kJ_per_mol": 469, "their_relaxation_afterwards_kJ_per_mol": {"the rest": -5, "the ligand": -51}}, "ceilings_on_the_rate": {"method": "A rough ceiling, as no path was searched: the equilibrium constant, times the rate at which the two products would rejoin if every collision of hard spheres 5 Å across did so, and at most kT/h. A barrier to rejoining, a change of spin or the need to line up makes the real rate lower, perhaps by powers of ten. It's the forward rate alone, in the high-pressure limit, so a small molecule at a reactor's pressure can be far slower, and a surface far faster. The rates aren't checked against measurements, and an error of 10 kJ/mol changes one 8-fold at 300 °C. The methods share their entropies, whose error can be tenfold too, and isn't in the spread.", "200 °C": {"log10_of_the_rate_per_s": {"ωB97M-V": -27.2, "PBE0-D3(BJ)": -24.7, "r²SCAN-D4": -24.6, "ωB97M(2)": -26.1, "CCSD(T)": -26.0}, "spread_across_methods_in_powers_of_ten": 2.6, "in_ωB97M-V": {"set_by": "the products' parting", "ΔH_kJ_per_mol": 428, "log10_of_the_prefactor_of_exp(−ΔH/RT)_per_s": 20.0}}, "300 °C": {"log10_of_the_rate_per_s": {"ωB97M-V": -18.9, "PBE0-D3(BJ)": -16.9, "r²SCAN-D4": -16.8, "ωB97M(2)": -18.0, "CCSD(T)": -17.9}, "spread_across_methods_in_powers_of_ten": 2.1, "in_ωB97M-V": {"set_by": "the products' parting", "ΔH_kJ_per_mol": 427, "log10_of_the_prefactor_of_exp(−ΔH/RT)_per_s": 20.0}}, "400 °C": {"log10_of_the_rate_per_s": {"ωB97M-V": -13.1, "PBE0-D3(BJ)": -11.3, "r²SCAN-D4": -11.3, "ωB97M(2)": -12.3, "CCSD(T)": -12.2}, "spread_across_methods_in_powers_of_ten": 1.8, "in_ωB97M-V": {"set_by": "the products' parting", "ΔH_kJ_per_mol": 425, "log10_of_the_prefactor_of_exp(−ΔH/RT)_per_s": 19.9}}}, "species": [{"species": "Ba(acnac)2", "name": "bis(4-methylamino-3-penten-2-onato)barium", "formula": "C12H20BaN2O2", "spin": "singlet", "starts_relaxed": {"by the learned potential": 32, "by DFT, until clearly higher": 2}, "in_PBE0-D3(BJ)": {"bonds_to_the_centre": [{"ligand": "acnac", "count": 2, "binds": "by 2 of its 2 possible donor atoms", "distances_Å": {"Ba–N": 2.631, "Ba–O": 2.502}, "sum_of_those_bonds'_orders": 0.3, "ligand's_intrinsic_charge_e": -0.93}], "angles_degrees": {"N–Ba–N": [82], "N–Ba–O": [70, 106, 107], "O–Ba–O": [175]}, "centre's_charge_e": {"intrinsic": 1.86, "Bader": 1.64}, "dipole_moment_D": 0.8, "highest_filled_level_eV": -5.34, "orbital_gap_eV": 4.67, "zero_point_energy_kJ_per_mol": 796.7, "entropy_at_298_K_J_per_mol_K": 652, "strongest_harmonic_infrared_bands_[cm⁻¹,km/mol]": [[1433, 264], [1461, 225], [1529, 196], [1564, 1077], [1645, 785]], "atoms_Å": "Ba 0.000 0.000 0.000; C 2.813 -0.504 4.133; C 2.286 -0.755 2.744; N 1.400 0.054 2.227; C 0.923 1.159 3.028; C 2.812 -1.901 2.087; C 2.476 -2.406 0.837; C 3.176 -3.650 0.357; O 1.614 -1.911 0.046; H 2.000 -0.535 4.863; H 3.261 0.490 4.205; H 3.558 -1.243 4.417; H 1.713 1.877 3.282; H 0.152 1.710 2.480; H 0.459 0.837 3.967; H 3.559 -2.455 2.638; H 3.899 -4.035 1.074; H 2.431 -4.422 0.147; H 3.684 -3.434 -0.586; C -3.823 -0.582 3.211; C -2.959 0.030 2.140; N -1.925 -0.624 1.682; C -1.620 -1.918 2.252; C -3.351 1.325 1.702; C -2.720 2.148 0.778; C -3.331 3.493 0.484; O -1.652 1.873 0.149; H -4.219 -1.548 2.887; H -4.657 0.065 3.471; H -3.237 -0.771 4.115; H -1.441 -1.878 3.333; H -0.702 -2.313 1.805; H -2.410 -2.660 2.078; H -4.247 1.722 2.159; H -2.602 4.276 0.705; H -3.554 3.559 -0.584; H -4.241 3.681 1.051"}}, {"species": "Ba(acnac)", "name": "(4-methylamino-3-penten-2-onato)barium", "formula": "C6H10BaNO", "spin": "doublet", "⟨S²⟩_in_ωB97M-V": 0.75, "starts_relaxed": {"by the learned potential": 24, "by DFT, until clearly higher": 1}, "in_PBE0-D3(BJ)": {"bonds_to_the_centre": [{"ligand": "acnac", "count": 1, "binds": "by 2 of its 2 possible donor atoms", "distances_Å": {"Ba–N": 2.609, "Ba–O": 2.383}, "sum_of_those_bonds'_orders": 0.33, "ligand's_intrinsic_charge_e": -0.98}], "angles_degrees": {"N–Ba–O": [71]}, "centre's_charge_e": {"intrinsic": 0.98, "Bader": 0.83}, "centre's_intrinsic_spin_population": 0.95, "dipole_moment_D": 2.18, "highest_filled_level_eV": -2.87, "orbital_gap_eV": 1.78, "zero_point_energy_kJ_per_mol": 398.3, "entropy_at_298_K_J_per_mol_K": 448, "strongest_harmonic_infrared_bands_[cm⁻¹,km/mol]": [[1458, 133], [1476, 73], [1571, 442], [1644, 435], [3039, 91]], "atoms_Å": "Ba 0.000 0.000 0.000; C 3.545 1.904 -2.966; C 2.867 1.350 -1.744; N 1.608 0.993 -1.798; C 0.907 1.148 -3.052; C 3.675 1.252 -0.580; C 3.307 0.783 0.668; C 4.323 0.764 1.773; O 2.146 0.351 0.975; H 4.584 2.153 -2.767; H 3.511 1.183 -3.787; H 3.033 2.804 -3.317; H 1.341 0.553 -3.864; H 0.858 2.189 -3.392; H -0.132 0.810 -2.943; H 4.698 1.585 -0.686; H 5.295 1.142 1.459; H 4.435 -0.259 2.140; H 3.956 1.363 2.609"}}, {"species": "acnac", "name": "the neutral radical of the 4-methylamino-3-penten-2-onato ligand", "formula": "C6H10NO", "smiles": "C[N]C(C)=CC(C)=O", "spin": "doublet", "⟨S²⟩_in_ωB97M-V": 0.788}], "run_times": ["search over shapes, conformers and spins, with the learned potential OrbMol-v2, 3 runs (18 to 37 atoms): 39 to 415 s each on 4 vCPUs (AMD EPYC, Intel Xeon).", "PBE0-D3(BJ) relaxations and vibrations, in the DFT code (37 atoms): 744 s on 16 vCPUs (AMD EPYC).", "single points in four functionals, with PBE0's charges and bond orders, in the DFT code (37 atoms): 442 s on 16 vCPUs (AMD EPYC).", "PBE0-D3(BJ) relaxations and vibrations, in the DFT code, 2 runs (18 to 19 atoms): 93 to 583 s each on 8 vCPUs (AMD EPYC).", "single points in four functionals, with PBE0's charges and bond orders, in the DFT code, 2 runs (18 to 19 atoms): 47 to 776 s each on 8 vCPUs (AMD EPYC).", "PBE0 single points without and with spin–orbit coupling, in the DFT code (37 atoms): 52 s on 16 vCPUs (AMD EPYC).", "CCSD(T) in a triple-zeta basis, and MP2 in a quadruple-zeta one, in the DFT code, 2 runs (19 to 37 atoms): 98 to 176 s each on one H200.", "PBE0 single points without and with spin–orbit coupling, in the DFT code (19 atoms): 221 s on 8 vCPUs (AMD EPYC).", "PBE0 single points without and with spin–orbit coupling, in the DFT code (18 atoms): 147 s on 4 vCPUs (AMD EPYC).", "CCSD(T) in a triple-zeta basis, and MP2 in a quadruple-zeta one, in the DFT code, in which at least one calculation stopped for want of memory (18 atoms): 170 s on 16 vCPUs (AMD EPYC).", "CCSD(T) in a triple-zeta basis, and MP2 in a quadruple-zeta one, in the DFT code (18 atoms): 730 s on 32 vCPUs (AMD EPYC).", "PBE0-D3(BJ) single points of the two unrelaxed fragments, in the DFT code (19 atoms): 24 s on 16 vCPUs (AMD EPYC)."]}